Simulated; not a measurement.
{"property": "capture of carriers at a defect's level", "host": "α-quartz SiO₂", "formula": "SiO2", "space_group": "P3_221", "defect": "C on a site of O next to an interstitial Na", "symbol": "C_O–Na_i", "level": "(+3/+2)", "series": ["Capture at the levels of C_O–Na_i in α-quartz SiO₂", "Capture at the (+3/+2) level of C_O in α-quartz SiO₂, alone and with a neighbouring defect", "Capture at the (+3/+2) level of Na_i in α-quartz SiO₂, alone and with a neighbouring defect"], "method": "Every value is calculated by DFT, and not measured, in our plane-wave PAW DFT code. Each is under its method's name: the screened hybrid HSE06; DD-r²SCAN, which is r²SCAN with a share of 1/ε∞ = 0.417 of unscreened exact exchange; the middle-range hybrid HISS; or plain r²SCAN, whose gap is too narrow. The cell has 144 sites, on r²SCAN's lattice, with one mean-value k-point and smooth cutoffs centred on 510 eV (HSE06 and HISS) and 540 eV (DD-r²SCAN and r²SCAN). Each charge's start came from a search of many sites, shapes and spins in r²SCAN and HSE06, on an earlier build. HSE06 relaxed those starts. To find two states that a downhill path joins, one charge's structure is then given the other charge and relaxed. Each method relaxed both states at those spins, and followed each along the line through the minima, with closed shells kept unpolarised. Lower electronic states were searched for at both minima's structures, and not at the other points. The points take a looser SCF tolerance than the default, which moved a test's energy by under 0.2 meV. Where the carrier leaves its orbital on the defect, the difference of the two curves is extended as a straight line. Levels have Kumagai and Oba's correction (Phys. Rev. B 89, 195205), and count from that method's own band edges. The ions beyond the cell are added, as a second vibration that a point charge displaces, to the relaxation energies, Huang–Rhys factors, light, barriers and cross-sections. Cross-sections follow Alkauskas, Yan and Van de Walle (Phys. Rev. B 90, 075202), on each method's anharmonic curves. All take HSE06's electron–phonon coupling with the bands within 26 meV of the edge, uncorrected for the cell's charge, and a point charge's Sommerfeld factor at HSE06's harmonic mean mass. That analysis is by our own code. There is no spin–orbit coupling, dispersion term, vibrational entropy or narrowing of the gap by vibrations.", "lab_check": {"result": "This kind missed most of the marks that were set before it was compared with measurements. Only its levels passed. The figures are HSE06's, mostly for Si, Ge and GaN, and no gate oxide or silicon nitride was checked.", "levels": "Passed in HSE06 and DD-r²SCAN, and missed in the other two. 55 of 57 were found, and missed by 0.13 eV on average (10% of the gap), and by up to 0.67. DD-r²SCAN's missed by 0.13, HISS's by 0.18 and r²SCAN's by 0.28. Differences within a host missed by 0.14 eV, which is 90% of their mean size, though those over 0.2 eV had the right sign in 93% of pairs. The only three in oxides (Ga₂O₃ and ZnO) were all about 0.4 eV too shallow (34 to 71% of their depth). HSE06's gaps of GaN and AlN are 8% too narrow, and the other hybrids' 5 to 16% too wide. Oxides' gaps may be further off.", "relaxation_energies": "Missed. 20 were too large by 0.17 eV on average (53% of the measured mean), as an offset and not a factor, and the other hybrids' were larger still. In GaN about 0.07 eV of that comes from how the measured ones are defined. Changes within a host were good to 28%, and those over 0.1 eV had the right sign in 96% of pairs. Ten phonon energies were 37% too low, largely as they leave out the ions beyond the cell.", "light": "Missed. All 16 energies were too low, by 0.45 eV on average (17%; DD-r²SCAN's missed by 12% and HISS's by 11%) and by up to 1.3 in ZnO, though changes over 0.2 eV within a host all had the right sign. Ten widths in GaN were within 11% on average, but their order was unreliable.", "cross_sections": "Missed badly. 30 of 44 got a value. The 16 that release under three times their relaxation energy were off by a median factor of 10, and by up to 10⁵. The other 14 were off by a median factor of about 6,000, and by up to 10¹⁰ or more, nearly all too low, as were all 7 at attractive centres.", "barriers": "Missed. The cross-sections' own had a value for only 11, which missed by 0.02 eV on average, or as much as their size. Of the 16 classical barriers on the curves, 8 were under 0.1 eV, and the rest were 0.12 to 2.3 eV. So a high barrier or a small cross-section here doesn't show that the real capture is slow."}, "known_error": "A random sample, of 69 levels of 25 defects, was repeated in HSE06 in a cell about twice as large, at one k-point. In gaps over 2 eV the levels moved by 0.3% of the gap on average, the relaxation energies by 1.5% of their mean and the barriers by 5% of theirs. In narrower gaps those were 1.3%, 7% and 27%, the last mostly in a few cases. Cross-sections typically moved under twofold, but at worst by over 10⁵ (in Ge). By the later, fuller set of those repeats, about one in nine distances between the minima, and one in seven Huang–Rhys factors, moved by 10% or more. Searching 26 crossings in all coordinates changed their barriers by about 20% of their mean, and lowered 5 by over 0.1 eV. In a small cell, VASP's HSE06 repeated 172 sums of the two relaxation energies to 0.3% of their mean in the wider gaps, and to 0.5% in the narrower. In one more it ended in another electronic state, and was 55% higher. A barrier that rests on an extended curve is rough. Searching 61 defects again, with three times the random moves, found a lower state at 7 of their 183 stable charges (4%).", "definitions": "Q is the mass-weighted distance along the straight line from the higher charge's minimum (x = 0) to the lower's (x = 1). A charge's relaxation energy is its energy at the other's structure above its own minimum. Its phonon energy is from the cell's curvature along Q about that minimum, and its Huang–Rhys factor counts the phonons in its relaxation. A barrier on the curves is the least classical energy at which the two states meet, with the carrier at its band's edge. Tunnelling or a crossing off the line can make a real activation energy far lower, and a repulsive centre's field adds to it. Marcus's is (released − λ)²/4λ, for the mean relaxation energy λ, where the two are within twofold. A capture is inverted if it releases more than the final charge's relaxation energy. Light's energies are vertical ones, between the level and that band's edge. They're given where they lie in the gap and both charges keep the carrier on the defect, and don't show that it glows. A width is at half height, for a Gaussian. It takes one vibration along the line for all those in the cell, and so is narrower than they would give wherever soft and stiff ones both take part. A cross-section is for direct capture by many phonons alone, into one final structure, and is the coefficient over √(3kT/m), with the density-of-states mass. It leaves out capture through excited or hydrogen-like states, other vibrations, Auger capture and light, so a real one can be far larger. The carrier is taken to be in its band, though many oxides trap holes by themselves. A host's atom between the sites, with an empty site beside it, has sometimes just swung aside by about 1 Å, with its bonds whole. A small v is a vacancy.", "notes_with_values_in_HSE06_unless_they_name_another_method": ["Some of these results are doubtful; see the notes after them."], "band_gap_eV": {"HSE06": 7.82, "DD-r²SCAN": 10.58, "HISS": 8.97, "r²SCAN": 6.61}, "level_above_valence_band_eV": {"HSE06": 0.91, "DD-r²SCAN": 2.29, "HISS": 1.39, "r²SCAN": -0.01}, "distance_between_the_minima_u½Å": {"HSE06": 8.78, "DD-r²SCAN": 9.58, "HISS": 9.18, "r²SCAN": 8.68}, "longest_move_of_an_atom_Å": {"HSE06": 0.74, "DD-r²SCAN": 0.76, "HISS": 0.74, "r²SCAN": 0.74}, "part_of_each_relaxation_energy_from_ions_beyond_the_cell_eV": 0.33, "states": [{"charge": 3, "net_spin_μB": 0, "structure_in_HSE06": "One O lies between the sites, with 1 C at 1.27 Å and 1 Si at 1.82 Å. One Na lies between the sites, with 5 O at 2.20 to 2.48 Å and 1 Si at 2.84 Å. One C lies between the sites, with 1 O at 1.27 Å and 2 Si at 1.96 to 1.98 Å. A 2-fold site of O is empty, 2.40 Å from the O, 1.72 Å from the Na and 1.17 Å from the C. A 2-fold site of O is empty, 1.03 Å from the O, 5.08 Å from the Na and 2.25 Å from the C. The two empty sites are 3.40 Å apart.", "relaxation_energy_eV": {"HSE06": 2.04, "DD-r²SCAN": 2.28, "HISS": 2.17, "r²SCAN": 1.72}, "phonon_energy_meV": {"HSE06": 19, "DD-r²SCAN": 19, "HISS": 18, "r²SCAN": 19}, "Huang_Rhys_factor": {"HSE06": 94.0, "DD-r²SCAN": 110.0, "HISS": 100.0, "r²SCAN": 78.0}}, {"charge": 2, "net_spin_μB": 1, "structure_in_HSE06": "One Na lies between the sites, with 5 O at 2.21 to 2.52 Å. One C lies between the sites, with 1 O at 1.49 Å and 2 Si at 1.91 Å. A 2-fold site of O is empty, 1.66 Å from the Na and 1.48 Å from the C. Those two atoms are 3.12 Å apart.", "relaxation_energy_eV": {"HSE06": 2.2, "DD-r²SCAN": 2.38, "HISS": 2.37, "r²SCAN": 2.16}, "phonon_energy_meV": {"HSE06": 34, "DD-r²SCAN": 34, "HISS": 34, "r²SCAN": 34}, "Huang_Rhys_factor": {"HSE06": 58.0, "DD-r²SCAN": 63.0, "HISS": 63.0, "r²SCAN": 57.0}}], "electron_capture": {"reaction": "C_O–Na_i(+3) + e⁻ → C_O–Na_i(+2)", "centre": "attractive", "energy_released_eV": {"HSE06": 6.91, "DD-r²SCAN": 8.29, "HISS": 7.59, "r²SCAN": 6.61}, "barrier_rests_on_an_extended_curve_in": "HSE06, DD-r²SCAN and HISS", "barrier_on_the_curves_eV": {"HSE06": "over 2.5", "DD-r²SCAN": "over 2.5", "HISS": "over 2.5", "r²SCAN": "not found, as the level stops moving"}, "Marcus's_barrier_eV": {"HSE06": "over 2.5", "DD-r²SCAN": "over 2.5", "HISS": "over 2.5", "r²SCAN": "over 2.5"}, "emitted_light_eV": {"HSE06": 4.71, "DD-r²SCAN": 5.9, "HISS": 5.22, "r²SCAN": 4.45}, "its_width_at_0_K_eV": {"HSE06": 0.54, "DD-r²SCAN": 0.55, "HISS": 0.55, "r²SCAN": 0.54}, "absorbed_light_that_frees_the_carrier_eV": {"DD-r²SCAN": 10.56}, "doubts_on_the_cross_section": "In HSE06 the capture releases over three times its relaxation energy, where one vibration gives far too little, and other routes usually take over. An attractive centre often captures much faster through its hydrogen-like states.", "direct_multiphonon_cross_section_at_300_K_cm²": {"HSE06": "under 1e-24", "DD-r²SCAN": "under 1e-24", "HISS": "under 1e-24"}, "in_HSE06": {"coupling_eV_per_u½Å": 0.034, "coupling_taken_at": "C_O–Na_i(+2)", "Sommerfeld_factor_at_300_K": 76.0}}, "hole_capture": {"reaction": "C_O–Na_i(+2) + h⁺ → C_O–Na_i(+3)", "centre": "repulsive", "energy_released_eV": {"HSE06": 0.91, "DD-r²SCAN": 2.29, "HISS": 1.39, "r²SCAN": -0.01}, "barrier_on_the_curves_eV": {"DD-r²SCAN": 0.0}, "Marcus's_barrier_eV": {"HSE06": 0.17, "DD-r²SCAN": 0.0, "HISS": 0.09, "r²SCAN": 0.49}, "absorbed_light_that_frees_the_carrier_eV": {"HSE06": 3.11, "DD-r²SCAN": 4.68, "HISS": 3.76, "r²SCAN": 2.16}, "no_cross_section": "No usable electron–phonon coupling was obtained."}, "agreement_between_methods": {"the_level_lies": {"in the gap's lower half": "HSE06, DD-r²SCAN and HISS", "outside the gap": "r²SCAN"}, "the_lower_barrier_on_the_curves_is": {"the hole's": "HSE06, DD-r²SCAN and HISS"}, "the_electron's_capture_is": {"inverted": "HSE06, DD-r²SCAN, HISS and r²SCAN"}, "the_hole's_capture_is": {"not inverted": "HSE06, HISS and r²SCAN", "inverted": "DD-r²SCAN"}, "range_of_λ_among_the_hybrids_as_percent_of_its_mean": 10}, "atoms_in_HSE06": {"orbital_that_takes_the_carrier": "By Löwdin's projections at x = 0.43 and one k-point, which can make like atoms differ, it has 67% on C1 (mostly p) and 17% on O1 (mostly p), and 0% on the half of the atoms that is furthest from the defect.", "bonds_and_near_distances_that_change_most_Å_from_+3_to_+2": ["Si4–O1 3.112 → 1.845", "O1–C1 1.272 → 1.486", "Si2–C1 1.981 → 1.914", "O3–Na1 2.363 → 2.304", "Si3–C1 1.955 → 1.907", "O2–Na1 2.351 → 2.306"], "columns": "atom | place at x = 0, in Å from the defect's middle | move to x = 1, in Å | moments at x = 0 and 1, in μB | Bader charges likewise", "nearest_atoms": ["Na1 | 2.45 0.97 -0.74 | -0.04 -0.04 -0.01 | 0.00 0.01 | 0.89 0.89", "O1 | -1.11 -0.43 0.60 | -0.52 -0.22 -0.01 | 0.00 0.10 | -1.30 -1.43", "C1 | -0.09 -0.18 -0.11 | -0.33 -0.07 -0.07 | 0.00 0.66 | -0.25 -0.92", "Si1 | -0.83 -1.40 2.12 | -0.23 0.03 0.01 | 0.00 0.01 | 3.32 3.33", "Si2 | -0.47 1.03 -1.64 | -0.16 -0.05 0.01 | 0.00 0.05 | 3.25 3.25", "Si3 | 1.31 -1.46 0.35 | -0.32 0.04 -0.03 | 0.00 0.06 | 3.24 3.24", "Si4 | -4.07 -1.08 -0.13 | 0.70 0.20 0.14 | 0.00 0.01 | 3.28 3.33", "O2 | 0.87 1.60 -2.36 | -0.08 -0.06 0.10 | 0.00 0.00 | -1.67 -1.67", "O3 | 2.70 -0.80 0.81 | -0.33 0.07 0.05 | 0.00 0.01 | -1.67 -1.68", "O4 | 5.22 -1.45 1.19 | -0.32 0.04 -0.31 | 0.00 0.00 | -1.67 -1.68"]}, "curves_in_HSE06": {"columns": "x | Q in u½Å | the cell's energy in eV above its own minimum, of C_O–Na_i(+3) | of C_O–Na_i(+2). Brackets mark a point that the curve leaves out, as one charge's electrons are changing their state there or before it, and a dash one that wasn't obtained.", "points": ["-0.75 | -6.62 | 2.624 | –", "-0.58 | -5.06 | 1.425 | (4.357)", "-0.40 | -3.50 | 0.629 | (3.507)", "-0.22 | -1.96 | 0.182 | 2.662", "0.00 | 0.00 | 0.000 | 1.866", "0.14 | 1.25 | 0.060 | 1.498", "0.29 | 2.51 | 0.218 | 1.195", "0.43 | 3.76 | 0.441 | 0.922", "0.57 | 5.02 | 0.700 | 0.652", "0.71 | 6.27 | 0.979 | 0.378", "0.86 | 7.53 | 1.287 | 0.127", "1.00 | 8.78 | 1.705 | 0.000", "1.16 | 10.21 | 2.603 | 0.342", "1.21 | 10.60 | 3.017 | 0.624", "1.29 | 11.29 | 4.057 | 1.460", "1.35 | 11.87 | (5.420) | 2.680"]}, "host_crystal": {"primitive_cell_Å": ["4.9192 0.0000 0.0000", "-2.4596 4.2602 0.0000", "0.0000 0.0000 5.4160"], "supercell_matrix": [[-2, 1, 0], [-2, -3, 0], [2, 1, 2]], "nearest_image_Å": 13, "means_over_directions_in_r²SCAN": {"optical_permittivity": 2.4, "static_permittivity": 4.5, "mean_longitudinal_optical_phonon_meV": 124}, "masses_of_one_band_and_valley_in_HSE06": {"electron": {"density_of_states": 0.49, "harmonic_mean": 0.49}, "hole": {"density_of_states": 4.2, "harmonic_mean": 3.0}}}, "notes_on_the_results": {"notes_with_values_in_HSE06_unless_they_name_another_method": ["In C_O–Na_i(+3), C has left its site.", "The search for starts, in HSE06 or r²SCAN, met a state well under its own lowest C_O–Na_i(+3), at this charge or another, in which the host had rearranged further or another defect had formed. That state wasn't taken as a start.", "At the other charge's structure C_O–Na_i(+3) has a lower electronic state than the one whose values are given: by 0.13 eV in r²SCAN (net spin 0 μB).", "In C_O–Na_i(+2), C has left its site.", "The search for starts, in HSE06 or r²SCAN, met a state a little under its own lowest C_O–Na_i(+2), at this charge or another, in which the host had rearranged further or another defect had formed. That state wasn't taken as a start.", "In the search for starts this pair at +3 and +2 lay above its separated parts at every Fermi level, so there it isn't bound, and would last only while they can't move.", "In HSE06, DD-r²SCAN, HISS and r²SCAN the charge correction of C_O–Na_i(+3) is large or fits poorly, so the level is less sure.", "In HSE06, DD-r²SCAN, HISS and r²SCAN an atom moves by over 0.6 Å, so one straight vibration describes the change only roughly.", "In r²SCAN the level lies outside the gap, so one of the two charges would give up its carrier to a band.", "In r²SCAN the level stops moving along the line before it reaches the conduction band. An excited state, which an extended curve may follow, or other motions could still take it there, so this doesn't show that electrons are captured slowly.", "A level that involves a strongly relaxed state can depend on the cell. "]}, "run_times": ["HSE06 relaxation and search for lower electronic states in our DFT code, 3 runs (145 atoms): 20 to 23 s each on one H100.", "HSE06 in our DFT code: both charges' relaxations, the points of both curves, and the searches for lower electronic states (145 atoms): 185 s on one H100.", "HSE06 relaxation of the perfect supercell, and band edges in the primitive cell, in our DFT code (144 atoms): 15 s on one H200.", "HSE06 electron–phonon couplings with the band edges in our DFT code (145 atoms): 100 s on one H100.", "DD-r²SCAN in our DFT code: both charges' relaxations, the points of both curves, and the searches for lower electronic states (145 atoms): 201 s on one H100.", "DD-r²SCAN relaxation of the perfect supercell, and band edges in the primitive cell, in our DFT code (144 atoms): 14 s on one H200.", "HISS in our DFT code: both charges' relaxations, the points of both curves, and the searches for lower electronic states (145 atoms): 203 s on one H100.", "HISS relaxation of the perfect supercell, and band edges in the primitive cell, in our DFT code (144 atoms): 24 s on one H200.", "r²SCAN in our DFT code: both charges' relaxations, the points of both curves, and the searches for lower electronic states (145 atoms): 843 s on 32 vCPUs (AMD EPYC 9755).", "r²SCAN relaxation of the perfect supercell, and band edges in the primitive cell, in our DFT code (144 atoms): 10 s on 32 vCPUs (AMD EPYC)."]}